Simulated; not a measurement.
{"reaction": "[Mn(OH)(H₂O)₅]²⁺ + e⁻ ⇌ [Mn(OH)(H₂O)₅]⁺", "what": "Reduction of Mn(III) with only water's ligands, at a net charge of +2, to Mn(II), with no proton", "about": "An equilibrium in water at 25 °C and infinite dilution, of the sort that decides what wet etches, cleans and polishes dissolve and keep in solution. A complex here has one central atom, and is given in its lowest form found, with whatever number of bound waters that has. Ions and ligands are crossed to fill series, so many of these species would really precipitate, polymerise or react further, or form too slowly to be seen, and none of that is considered.", "series": ["Reduction of M(III) with only water's ligands, at a net charge of +2, to M(II), with no proton", "Reduction of Mn(III) with only water's ligands, at a net charge of q, to Mn(II), with no proton"], "method": {"solvent": "There are two models of the water, both inside a continuum. The fuller one gives each solute 12 explicit outer waters, beyond any that are bound to its centre. The other has no outer waters. The continuum has no hydrogen bonds, and hydrates small or highly charged ions too weakly, so without outer waters a reaction that neutralises charge is often too favourable by many powers of ten.", "structures": "The learned potential OrbMol-v2, with a cheap continuum and corrections from DFT, searched the number of bound waters, the donors, the protons' places, the shape and the conformation. The lowest forms were then relaxed in B3LYP-D4 by PySCF, in C-PCM water with SMD's radii, with def2-SVP on H to F, def2-TZVP on heavier atoms (less the main groups' f functions), and diffuse functions on N, chalcogens and halogens. They were ranked by their free energy in ωB97M-V, the main method, less 8 kJ/mol for each bound water, which is our estimate of its gain from outer waters. The lowest was given outer waters, as were any close second and any likely form with one or two more bound waters, which may last only among outer ones. The lowest of those was then taken, by that method and the potential's vibrations, or by DFT's own where those were in doubt. It's used in every method. The model with no outer waters uses the form from which that cluster was begun, which needn't be its own lowest. Except under its clusters, a species is described below as it is with no outer waters.", "outer_waters": "The learned potential searched about 250 arrangements of the outer waters on that form, and B3LYP-D4 relaxed the whole of the likeliest cluster in which the solute keeps its protons and ligands. Its vibrations are from one-sided differences of DFT's forces, less the potential's estimate of their anharmonic error. A solute X has the chemical potential of X(H₂O)₁₂, less that of (H₂O)₁₂ at a twelfth of the liquid's concentration. One minimum so stands for the liquid's many arrangements. Bound waters may come off as it relaxes, which leaves more than 12 outer ones, and those further ones are subtracted at water's own chemical potential. The solute's conformation isn't searched again among the waters, so it may keep an inner hydrogen bond that they would really open. A free ligand, or an ion with only water's ligands, usually has the mean of two or three independent searches. Any CCSD(T) value with outer waters is ωB97M-V's, plus what CCSD(T) changes in the reaction without them, in which each proton is for this counted as H₃O⁺ less H₂O. There is none if a species has another form among the waters.", "free_energies": "All methods share the terms for nuclear motion: a rigid rotor with B3LYP-D4's unscaled harmonic vibrations, from differences of its forces, with Grimme's free-rotor entropy for modes under about 100 cm⁻¹. Small imaginary wavenumbers, which waters' nearly free turns often give, count as real. The terms include the spin's multiplicity and the symmetry number, which for a complex and its clusters is that of its donors on the nearest ideal polyhedron, halved if it's chiral and its ligand isn't. A linear complex has the whole molecule's, if that is larger. Other forms, conformers and orbital degeneracy aren't counted. Solutes are at 1 mol/L, and water is the pure liquid.", "energies": "Final energies are single points by PySCF, in the def2-TZVPD basis with density fitting, in SMD's continuum of water at 25 °C, with SMD18's radii for Br and I and at least 2 Å for each metal. Elements past Kr have def2's scalar-relativistic core potentials, and there is no other relativity, no spin–orbit coupling and no counterpoise correction. The second continuum is C-PCM, with 1.2 times the van der Waals radii (1.32 Å for H, and at least 2.4 Å for metals) and no surface tensions. The values in a vacuum are on the same structures. There most ions with two or more negative charges don't bind their last electrons, which only the basis holds in. Open shells are unrestricted. Several fillings of the centre's open shell were tried where its levels lie close.", "water": "With outer waters, a water molecule's chemical potential is the step from (H₂O)₁₂ to (H₂O)₁₃, by the means of about 16 searches of each. Without them, it's that of one molecule in the continuum, at 55.34 mol/L.", "protons": "With outer waters, the proton's chemical potential is calculated, as the step from (H₂O)₁₂ to H⁺(H₂O)₁₂. Without them it isn't calculated: its hydration free energy is −1112.5 kJ/mol, which Tissandier and colleagues derived from measurements (as given by Kelly, Cramer and Truhlar, J. Phys. Chem. B 111, 408).", "electrons": "The electron is at the standard hydrogen electrode, with H₂ gas at 1 bar calculated in the same method.", "properties": "Charges, spins and Wiberg's bond orders are of ωB97M-V's orbitals in SMD, in intrinsic atomic orbitals that are built on the free atoms' Hartree–Fock orbitals. The frontier levels are that calculation's too, where the lowest empty one is often a diffuse state, and the dipole is about the centre of mass.", "tests": "Of 464 species that were searched again with twice the starts, 13 came out over 14 kJ/mol lower with outer waters, which is 2.5 powers of ten in a constant, and 13 as much higher. The largest fall was 25 kJ/mol. Of 925 searches of outer waters on ions that had several, 1 ended over 25 kJ/mol above their middle one, or the lower of two. Such a stray is left out, but wouldn't be noticed in a complex with a ligand, which nearly always has only one. In 189 reactions with no outer waters, ωB97M-V/def2-QZVPPD was 2.9 kJ/mol from the main method on average (4.2% of their free energies' mean size). In 189 reactions with no outer waters, ωB97M-V by Psi4 was 0.9 kJ/mol from the main method on average (1.3% of their free energies' mean size).", "runs": "The runs below include those on rival forms, whose warnings needn't apply to the forms that are used."}, "doubts": ["Some of these results are doubtful; see the notes after them."], "results": [{"model": "with 12 outer waters", "equation": "[Mn(OH)(H₂O)₅]²⁺ + e⁻ ⇌ [Mn(OH)(H₂O)₅]⁺", "known_error": "Against 76 potentials that were measured, or follow from measured constants, ωB97M-V's values with 12 outer waters were 0.20 V off on average (34% of their mean size), with a mean error of +0.12. The other methods' average misses were: PBE0-D3(BJ) 0.19, r²SCAN-D4 0.31, CCSD(T) 0.08 (on 12). Between like-charged cases that differ only in the ion or the ligand, the 104 changes were off by 35% of their measured mean size, and 96% of the 83 of 0.2 V or more had the right sign. Within one oxidation state, the 46 changes were off by 14% of their measured mean size, and 100% of the 35 of 0.2 V or more had the right sign. The check of ωB97M-V, whose marks were 0.3 V, 50% and 85%, was passed. For the 13 with this case's charges, the mean error was +0.08, with a standard deviation of 0.17. For the 7 with this ion, the mean error was +0.19, with a standard deviation of 0.16. For the 47 with only water's ligands, the mean error was +0.14, with a standard deviation of 0.27.", "scatter": "Independent searches of one solute's outer waters scatter by about 6 kJ/mol, which here is a standard deviation of about 0.05 in the value.", "standard potential against the hydrogen electrode, in V": {"ωB97M-V": 1.03, "PBE0-D3(BJ)": 0.99, "r²SCAN-D4": 0.46}, "agreement": "The 3 methods agree in sign, and span 0.57, or 55% of ωB97M-V's value. They share the structures and the model of the water, whose errors aren't in that spread."}, {"model": "with no outer waters", "equation": "[Mn(OH)(H₂O)₅]²⁺ + e⁻ ⇌ [Mn(OH)(H₂O)₅]⁺", "known_error": "Against 76 potentials that were measured, or follow from measured constants, ωB97M-V's values with no outer waters were 0.47 V off on average (83% of their mean size), with a mean error of +0.43. The other methods' average misses were: PBE0-D3(BJ) 0.36, r²SCAN-D4 0.27, LC-ωPBE-D3(BJ) 0.44, CCSD(T) 0.29 (on 12). Between like-charged cases that differ only in the ion or the ligand, the 104 changes were off by 29% of their measured mean size, and 99% of the 83 of 0.2 V or more had the right sign. Within one oxidation state, the 46 changes were off by 18% of their measured mean size, and 100% of the 35 of 0.2 V or more had the right sign. The check of ωB97M-V, whose marks were 0.3 V, 50% and 85%, was missed. For the 13 with this case's charges, the mean error was +0.54, with a standard deviation of 0.17. For the 7 with this ion, the mean error was +0.57, with a standard deviation of 0.27. For the 47 with only water's ligands, the mean error was +0.43, with a standard deviation of 0.37.", "standard potential against the hydrogen electrode, in V": {"ωB97M-V": 1.3, "PBE0-D3(BJ)": 1.06, "r²SCAN-D4": 0.58, "LC-ωPBE-D3(BJ)": 1.11}, "agreement": "The 4 methods agree in sign, and span 0.72, or 55% of ωB97M-V's value. They share the structures and the model of the water, whose errors aren't in that spread.", "in_another_continuum": {"ωB97M-V in C-PCM": 1.53}}], "free_energy's_parts_kJ_per_mol, with H₂ as the reductant": {"ωB97M-V energy in a vacuum": 444.8, "ωB97M-V SMD solvation": 587.3, "the protons' cited hydration": -1112.5, "B3LYP-D4 nuclear motion, with spin and symmetry": -45.0, "total with no outer waters": -125.5, "ωB97M-V change to the model with outer waters": 26.5, "total with 12 outer waters": -99.0}, "species": [{"species": "[Mn(OH)(H₂O)₅]²⁺", "spin": "quintet", "spins_tried": ["quintet"], "ωB97M-V_⟨S²⟩": 6.051, "coordination_number": 6, "shape": "octahedral", "opposite_each_other": ["H₂O and H₂O", "H₂O and H₂O", "H₂O and OH"], "bonds_to_the_centre": [{"donor": "OH", "B3LYP-D4_lengths_Å": [1.784], "ωB97M-V_bond_orders": [0.82]}, {"donor": "H₂O", "B3LYP-D4_lengths_Å": [2.018, 2.095, 2.098, 2.134, 2.151], "ωB97M-V_bond_orders": [0.26, 0.23, 0.23, 0.21, 0.2]}], "ωB97M-V_charges_e": {"Mn": 1.71, "OH": -0.42, "H₂O, on average": 0.14}, "ωB97M-V_spin_on_the_centre": 3.88, "most_positive_proton": {"on": "O", "ωB97M-V_charge_e": 0.454, "B3LYP-D4_bond_length_Å": 0.974}, "ωB97M-V_levels_eV": {"highest filled": -11.043, "lowest empty": -1.536}, "ωB97M-V_dipole_D": 6.95, "ωB97M-V_SMD_solvation_energy_kJ_per_mol": -946.3, "B3LYP-D4_zero_point_energy_kJ_per_mol": 358.6, "symmetry_number": 4, "searched": {"relaxations by the learned potential": 264, "constitutions ranked by DFT": 8, "forms that DFT began to relax": 6}, "B3LYP-D4_harmonic_wavenumbers_cm⁻¹": "40i 90 101 105 110 124 131 149 160 169 174 180 184 194 219 234 333 342 361 389 400 412 422 464 478 610 620 622 627 672 708 843 1570 1571 1573 1575 1580 3713 3730 3731 3735 3735 3741 3788 3809 3810 3810 3812", "B3LYP-D4_atoms_Å": "Mn 0.000 0.000 0.000; O -1.565 -0.340 -0.785; O 1.752 0.450 0.895; O -0.784 1.692 1.071; O -0.422 -1.283 1.601; O 0.598 1.256 -1.571; O 0.989 -1.615 -0.985; H -1.505 -1.064 -1.433; H 1.704 1.038 1.669; H 2.333 -0.292 1.139; H -1.386 1.474 1.803; H -1.258 2.342 0.525; H -0.044 -1.055 2.468; H -1.361 -1.484 1.752; H -0.113 1.700 -2.063; H 1.259 1.937 -1.360; H 1.698 -1.367 -1.602; H 1.356 -2.313 -0.417", "its_clusters_with_outer_waters": [{"hydrogen_bonds_given_to_the_outer_waters": 11, "hydrogen_bonds_taken_from_them": 5, "ωB97M-V_charge_on_them_e": 0.6, "B3LYP-D4_bonds_to_the_centre_Å": {"OH": [1.839], "H₂O": [1.961, 1.976, 2.058, 2.255, 2.269]}, "ωB97M-V_chemical_potential_less_that_with_no_outer_waters_kJ_per_mol": -43.5}, {"hydrogen_bonds_given_to_the_outer_waters": 10, "hydrogen_bonds_taken_from_them": 3, "ωB97M-V_charge_on_them_e": 0.64, "B3LYP-D4_bonds_to_the_centre_Å": {"OH": [1.823], "H₂O": [1.997, 2.0, 2.007, 2.257, 2.268]}, "ωB97M-V_chemical_potential_less_that_with_no_outer_waters_kJ_per_mol": -46.4}, {"hydrogen_bonds_given_to_the_outer_waters": 10, "hydrogen_bonds_taken_from_them": 2, "ωB97M-V_charge_on_them_e": 0.71, "B3LYP-D4_bonds_to_the_centre_Å": {"OH": [1.829], "H₂O": [1.957, 2.057, 2.074, 2.186, 2.192]}, "ωB97M-V_chemical_potential_less_that_with_no_outer_waters_kJ_per_mol": -46.3}], "the_first_cluster's_B3LYP-D4_atoms_Å": "Mn 0.000 0.000 0.000; O -1.607 -0.024 -0.893; O 1.630 0.013 1.090; O -0.786 1.512 1.499; O -0.629 -1.503 1.257; O 0.676 1.467 -1.138; O 0.892 -1.529 -1.397; H -1.515 -0.274 -1.838; H 2.187 0.843 1.171; H 2.253 -0.777 1.040; H -0.862 1.069 2.373; H -1.701 1.766 1.216; H -0.613 -1.188 2.200; H -1.575 -1.767 1.061; H 0.245 1.594 -2.036; H 1.678 1.539 -1.268; H 1.843 -1.339 -1.595; H 0.903 -2.404 -0.944; O 0.865 3.736 1.552; H 0.225 2.986 1.583; H 0.724 4.227 2.376; O 3.575 -1.071 -1.583; H 3.676 -1.495 -0.695; H 4.159 -1.552 -2.188; O -0.826 -0.963 -3.457; H -1.225 -1.679 -3.972; H -0.142 -1.370 -2.877; O -0.679 -0.261 3.652; H -1.408 -0.449 4.265; H 0.121 -0.240 4.200; O 0.999 -3.605 0.405; H 0.700 -4.526 0.420; H 0.336 -3.085 0.906; O 3.066 2.222 1.302; H 2.341 2.884 1.466; H 3.668 2.272 2.060; O -0.453 1.738 -3.513; H 0.174 2.049 -4.184; H -0.596 0.783 -3.710; O -3.154 1.904 0.234; H -2.716 1.257 -0.371; H -3.192 2.736 -0.262; O 3.227 -2.064 0.906; H 3.819 -2.266 1.672; H 2.585 -2.804 0.822; O 3.268 1.656 -1.403; H 3.514 0.704 -1.473; H 3.440 1.902 -0.469; O -3.077 -1.941 0.341; H -2.772 -1.196 -0.232; H -3.798 -1.576 0.876; O 4.924 -2.495 3.000; H 4.487 -2.473 3.866; H 5.377 -3.353 2.977"}, {"species": "[Mn(OH)(H₂O)₅]⁺", "spin": "sextet", "spins_tried": ["sextet"], "ωB97M-V_⟨S²⟩": 8.752, "coordination_number": 6, "shape": "octahedral", "opposite_each_other": ["H₂O and H₂O", "H₂O and H₂O", "H₂O and OH"], "bonds_to_the_centre": [{"donor": "OH", "B3LYP-D4_lengths_Å": [2.012], "ωB97M-V_bond_orders": [0.33]}, {"donor": "H₂O", "B3LYP-D4_lengths_Å": [2.268, 2.273, 2.274, 2.275, 2.275], "ωB97M-V_bond_orders": [0.13, 0.13, 0.13, 0.13, 0.12]}], "ωB97M-V_charges_e": {"Mn": 1.44, "H₂O, on average": 0.07, "OH": -0.8}, "ωB97M-V_spin_on_the_centre": 4.79, "most_positive_proton": {"on": "O", "ωB97M-V_charge_e": 0.43, "B3LYP-D4_bond_length_Å": 0.971}, "ωB97M-V_levels_eV": {"highest filled": -8.683, "lowest empty": 0.419}, "ωB97M-V_dipole_D": 7.9, "ωB97M-V_SMD_solvation_energy_kJ_per_mol": -358.9, "B3LYP-D4_zero_point_energy_kJ_per_mol": 341.2, "symmetry_number": 4, "searched": {"relaxations by the learned potential": 264, "constitutions ranked by DFT": 10, "forms that DFT began to relax": 6}, "other_forms": [{"form": "[Mn(OH)(H₂O)₄]⁺", "spin": "sextet", "shape": "trigonal bipyramidal", "donors": {"OH": 1, "H₂O": 4}, "free_energy_above_it_with_no_outer_waters_kJ_per_mol": {"ωB97M-V": 6.7, "PBE0-D3(BJ)": 2.5, "r²SCAN-D4": 6.9, "LC-ωPBE-D3(BJ)": 1.0}}, {"form": "[Mn(OH)(H₂O)₃]⁺", "spin": "sextet", "shape": "tetrahedral", "donors": {"OH": 1, "H₂O": 3}, "free_energy_above_it_with_no_outer_waters_kJ_per_mol": {"ωB97M-V": 22.2, "PBE0-D3(BJ)": 13.4, "r²SCAN-D4": 22.7, "LC-ωPBE-D3(BJ)": 10.2}}], "B3LYP-D4_harmonic_wavenumbers_cm⁻¹": "29 54 60 67 73 82 98 99 103 110 111 115 119 121 134 199 204 256 261 285 302 311 318 329 333 435 438 447 453 467 473 512 1570 1573 1575 1577 1580 3756 3756 3758 3758 3760 3822 3833 3833 3834 3834 3835", "B3LYP-D4_atoms_Å": "Mn 0.000 0.000 0.000; O -0.579 1.271 -1.795; O -0.295 -1.862 -0.704; O 2.128 0.251 -0.759; O -2.105 0.353 0.786; O 0.654 -0.774 2.029; O 0.449 1.996 0.995; H -0.682 -1.924 -1.588; H 2.604 -0.574 -0.944; H -1.480 1.133 -2.132; H 0.798 -1.733 2.066; H 0.147 2.776 0.503; H -2.455 1.253 0.691; H -0.002 1.172 -2.570; H 1.457 -0.382 2.408; H 0.103 2.114 1.894; H 2.728 0.773 -0.203; H -2.788 -0.228 0.414", "its_clusters_with_outer_waters": [{"hydrogen_bonds_given_to_the_outer_waters": 10, "hydrogen_bonds_taken_from_them": 4, "ωB97M-V_charge_on_them_e": 0.28, "B3LYP-D4_bonds_to_the_centre_Å": {"OH": [2.121], "H₂O": [2.223, 2.234, 2.257, 2.266, 2.28]}, "ωB97M-V_chemical_potential_less_that_with_no_outer_waters_kJ_per_mol": -34.8}, {"hydrogen_bonds_given_to_the_outer_waters": 10, "hydrogen_bonds_taken_from_them": 5, "ωB97M-V_charge_on_them_e": 0.21, "B3LYP-D4_bonds_to_the_centre_Å": {"OH": [2.11], "H₂O": [2.232, 2.239, 2.26, 2.281, 2.282]}, "ωB97M-V_chemical_potential_less_that_with_no_outer_waters_kJ_per_mol": -21.5}, {"hydrogen_bonds_given_to_the_outer_waters": 11, "hydrogen_bonds_taken_from_them": 5, "ωB97M-V_charge_on_them_e": 0.24, "B3LYP-D4_bonds_to_the_centre_Å": {"OH": [2.111], "H₂O": [2.219, 2.263, 2.264, 2.265, 2.296]}, "ωB97M-V_chemical_potential_less_that_with_no_outer_waters_kJ_per_mol": -21.6}], "the_first_cluster's_B3LYP-D4_atoms_Å": "Mn 0.000 0.000 0.000; O -0.824 0.712 -1.977; O 0.135 -1.991 -0.717; O 2.074 0.540 -0.734; O -2.128 -0.037 0.680; O 0.899 -0.708 1.906; O -0.014 2.129 0.816; H -0.278 -2.061 -1.590; H 2.583 -0.297 -0.805; H -1.542 0.095 -2.277; H 0.363 -1.349 2.428; H -0.595 2.676 0.233; H -2.242 -0.070 1.659; H -0.149 0.715 -2.708; H 1.271 -0.062 2.550; H -0.382 2.172 1.738; H 2.546 1.127 -0.107; H -2.652 -0.796 0.333; O -2.701 -1.094 -2.733; H -3.018 -1.549 -1.918; H -3.498 -0.740 -3.155; O 2.672 -2.086 -1.222; H 1.681 -2.163 -0.992; H 3.125 -2.830 -0.800; O 1.953 1.248 3.547; H 2.388 1.764 2.826; H 2.633 1.076 4.215; O -3.377 -2.269 -0.333; H -2.722 -2.904 0.058; H -4.256 -2.563 -0.052; O -2.247 -0.253 3.417; H -3.087 -0.368 3.887; H -1.782 -1.125 3.456; O 1.025 0.743 -3.945; H 0.621 0.735 -4.826; H 1.625 -0.046 -3.928; O 2.643 2.469 1.204; H 3.040 3.341 1.064; H 1.676 2.569 1.021; O -0.723 2.072 3.426; H -1.260 1.253 3.511; H 0.188 1.804 3.672; O -1.500 3.247 -1.184; H -1.375 2.353 -1.589; H -2.452 3.318 -1.015; O -1.268 -3.575 0.722; H -1.047 -4.497 0.523; H -0.653 -2.988 0.136; O -0.775 -2.511 3.134; H -0.471 -3.152 3.794; H -0.980 -3.025 2.306; O 2.673 -1.442 -3.862; H 3.576 -1.210 -4.129; H 2.749 -1.730 -2.917"}], "notes_on_the_results": {"doubts": ["[Mn(OH)(H₂O)₅]²⁺: In a cluster with outer waters: It has an imaginary wavenumber of 137i cm⁻¹, which was counted as real, so it may not be a minimum."]}, "run_times": ["a search by a learned potential (OrbMol-v2, with a cheap continuum), with single points by B3LYP-D4 in C-PCM water in PySCF, 3 runs (3 to 21 atoms): 18 to 271 s each on 8 vCPUs (AMD EPYC).", "relaxation of the likeliest forms by B3LYP-D4 in C-PCM water, in PySCF, 2 runs (21 atoms): 747 to 766 s each on 8 vCPUs (AMD EPYC).", "a search by a learned potential (OrbMol-v2, with a cheap continuum), with single points and forces by B3LYP-D4 in C-PCM water in PySCF, 2 runs (18 to 21 atoms): 216 to 221 s each on 8 vCPUs (AMD EPYC).", "relaxation of the likeliest forms by B3LYP-D4 in C-PCM water, in PySCF (3 atoms): 17 s on 4 vCPUs (AMD EPYC).", "vibrations by B3LYP-D4 in C-PCM water, in PySCF, 3 runs (2 to 12 atoms): 5 to 322 s each on 4 vCPUs (AMD EPYC, Intel Xeon).", "def2-TZVPD single points in PySCF, in four functionals in SMD water, and in ωB97M-V also in C-PCM and a vacuum, 10 runs (2 to 18 atoms): 5 to 601 s each on 4 vCPUs (AMD EPYC, Intel Xeon).", "vibrations by B3LYP-D4 in C-PCM water, in PySCF, 3 runs (15 to 18 atoms): 168 to 314 s each on 16 vCPUs (Intel Xeon).", "a search of outer waters by a learned potential (OrbMol-v2, with a cheap continuum), 6 runs (54 atoms): 462 to 1,096 s each on 32 vCPUs (AMD EPYC, Intel Xeon).", "relaxation with outer waters by B3LYP-D4 in C-PCM water, in PySCF, 6 runs (54 atoms): 861 to 1,352 s each on 16 vCPUs (AMD EPYC, Intel Xeon).", "vibrations with outer waters by B3LYP-D4 in C-PCM water, in PySCF, 18 runs (54 atoms): 1,459 to 2,543 s each on 32 vCPUs (AMD EPYC, Intel Xeon).", "def2-TZVPD single points in PySCF, in three functionals in SMD water, 6 runs (54 atoms): 1,251 to 1,917 s each on 16 vCPUs (AMD EPYC, Intel Xeon).", "relaxation by B3LYP-D4 in C-PCM water, in PySCF (2 atoms): 17 s on 4 vCPUs (AMD EPYC)."]}